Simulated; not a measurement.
{"formula": "Sr3BiO6", "space_group": "R-3", "property": "magnetic ground state among collinear orders", "method": {"name": "r²SCAN", "program": "dft", "known_error": "On oxides and halides that come out as metals without a U in our tests, it told rightly whether a magnet has a net moment or is an antiferromagnet in 25 of 44, and gave moments to 32 of 38 that have no magnetic order. Its competing phases and elements may have used one too. Put on one zero, their energies agreed within 0.13 meV per atom in nine of ten, but about one magnetic run in fifty ended in another state."}, "notes": ["The moments are spins alone, and a site's is that within a sphere whose radius is about 0.4 of its atom's shortest bond.", "A label such as O1 counts that element's sites, in the structure's order.", "The values with spin–orbit coupling rest on a further run, with no atom moved and the spins started along c. All the others leave it out.", "Without a U, r²SCAN can turn an insulating oxide or halide with moments into a metal.", "r²SCAN can give a metal moments that are too large, or that the real one lacks, and can choose the wrong order."], "caution": "Some of these results are doubtful; see the notes after them.", "values": {"magnetic_order": "ferromagnetic", "kind_of_order_is_decided_in_this_method": true, "net_moment_μB_per_formula_unit": 1.0, "magnetisation_T": 0.067, "site_moments_μB": {"O1": 0.15, "O2": 0.17}, "spin_polarisation_at_fermi_level_percent": -100, "whole_band_gap_of_the_insulating_spin_eV": 2.77, "with_spin_orbit": {"sizes_of_spin_moments_μB": {"O": 0.16}, "net_spin_moment_μB_per_formula_unit": 1.0}, "without_it_on_the_same_k_points": {"sizes_of_spin_moments_μB": {"O": 0.16}, "net_spin_moment_μB_per_formula_unit": 1.0}, "list_of_orders": [{"order": "parallel spins", "energy_meV_per_magnetic_atom": 0}, {"order": "parallel spins on O2 with O1 opposed (0.2 μB on only half of the O)", "energy_meV_per_magnetic_atom": 3.5}, {"order": "no moments", "energy_meV_per_magnetic_atom": 11.8}]}, "structure": {"cell": {"a": 10.123, "c": 11.816}, "sites": [["Sr", "18f", 0.0376, 0.2681, 0.2083], ["Bi", "3a", 0, 0, 0], ["Bi", "3b", 0, 0, 0.5], ["O", "18f", 0.0258, 0.1767, 0.8915], ["O", "18f", 0.0284, 0.191, 0.4066]], "relaxed_in": "r²SCAN", "starting_structure": "a calculated one from the Alexandria database"}, "ground_state": {"method": "r²SCAN", "program": "dft", "energy_above_hull_meV_per_atom": 91}, "notes_on_the_results": {"notes": ["By their coarse meshes of k-points, the list's energies can be several meV off.", "The polarisation is averaged over about 0.1 eV, and is negative since it favours the minority spin.", "This is the lowest state found from 12 collinear starts. The list's distances and energies, per O, are from rougher runs with fewer k-points, on the structure relaxed from parallel spins. With the full k-points, and relaxed only where that promised a gain, the best other state lies 11.7 meV per O higher.", "It is a half-metal, with its gap in the majority spin."]}}